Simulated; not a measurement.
{"formula": "Tl2ZrS3", "space_group": "P2_1/m", "property": "Seebeck coefficient against doping and temperature", "of": {"carriers": "electrons"}, "method": {"name": "Boltzmann equation at a constant relaxation time, on HSE06's bands with spin–orbit coupling, as our own script fitted them to its levels and r²SCAN's", "program": "The DFT code and BoltzTraP2 26.3.1", "known_error": "In our only tests with gaps over 1 eV in r²SCAN, on three oxides and TiCoSb, whose gaps reach 2.2 eV, it fell short of all 14 measured coefficients, typically by a third. Our checks add no k-points between the lines that a note describes, so a value can occasionally be off by several times what they show, above all where many bands cross near an edge, as in a supercell."}, "notes": ["Each mass is that of one parabolic band with as many electrons and the same conductivity or Seebeck coefficient.", "The values without an axis are for grains of all orientations side by side. In so low a symmetry the axes are the conductivity's principal ones, which are found anew at each doping and temperature.", "While one sign of carrier conducts, the coefficient depends on how the relaxation time changes with energy, and not on its length. The second set of values has scattering in proportion to the density of states, which in doped crystals missed measurements by more, nearly always falling short, and sometimes had the wrong sign.", "The highest power factor is sought among the dopings of 10¹⁷ to 10²¹ per cm³ that give the coefficient the carriers' own sign, and leave the Fermi level within 0.5 eV of the gap.", "Doping only moves the Fermi level in the static crystal's bands, which is crude at 10²¹ per cm³. Phonon drag and polarons are left out, and whether the crystal can be so doped or so heated isn't calculated.", "The remaining notes are on the crystal's structure and ground state.", "Without spin–orbit coupling, a narrow gap in r²SCAN+rVV10 of a compound of Sb, Te, Hg or Tl can be too wide as well as too narrow."], "values": {"net_doping_per_cm3": [1e+18, 1e+19, 1e+20, 1e+21], "seebeck_coefficient_microvolt_per_K": {"300 K": [-511, -316, -155, -58], "600 K": [-641, -444, -257, -102], "900 K": [-702, -506, -312, -135]}, "seebeck_coefficient_with_scattering_by_density_of_states_microvolt_per_K": {"300 K": [-443, -246, -63, -45], "600 K": [-542, -345, -158, -60], "900 K": [-603, -416, -225, -84]}, "seebeck_coefficient_by_axis_microvolt_per_K": {"best conducting": {"300 K": [-522, -328, -169, -66], "600 K": [-661, -464, -276, -115], "900 K": [-722, -525, -330, -148]}, "second": {"300 K": [-499, -304, -138, -36], "600 K": [-610, -413, -224, -68], "900 K": [-661, -468, -273, -95]}, "third": {"300 K": [-495, -299, -130, -38], "600 K": [-604, -407, -219, -67], "900 K": [-651, -464, -270, -94]}}, "conductivity_over_relaxation_time_1e18_per_ohm_m_s": {"300 K": [0.051, 0.51, 4.7, 32], "600 K": [0.041, 0.4, 3.9, 30], "900 K": [0.034, 0.34, 3.3, 28]}, "conductivity_over_relaxation_time_by_axis_1e18_per_ohm_m_s": {"best conducting": {"300 K": [0.084, 0.84, 8.2, 69], "600 K": [0.076, 0.76, 7.5, 67], "900 K": [0.07, 0.7, 6.9, 64]}, "second": {"300 K": [0.045, 0.45, 4.0, 18], "600 K": [0.03, 0.3, 2.8, 16], "900 K": [0.022, 0.22, 2.0, 14]}, "third": {"300 K": [0.024, 0.24, 2.0, 8.6], "600 K": [0.015, 0.15, 1.4, 7.7], "900 K": [0.011, 0.11, 0.99, 6.5]}}, "undoped_seebeck_coefficient_microvolt_per_K": {"600 K": 267, "900 K": 197}, "undoped_seebeck_coefficient_with_scattering_by_density_of_states_microvolt_per_K": {"600 K": 845, "900 K": 617}, "undoped_seebeck_coefficient_by_axis_microvolt_per_K": {"best conducting": {"600 K": 888, "900 K": 653}, "second": {"600 K": -628, "900 K": -438}, "third": {"600 K": -4, "900 K": 114}}, "undoped_conductivity_over_relaxation_time_1e18_per_ohm_m_s": {"600 K": 2.1e-05, "900 K": 0.0026}, "undoped_conductivity_over_relaxation_time_by_axis_1e18_per_ohm_m_s": {"best conducting": {"600 K": 3.3e-05, "900 K": 0.004}, "second": {"600 K": 2e-05, "900 K": 0.0028}, "third": {"600 K": 8.8e-06, "900 K": 0.0011}}, "undoped_carriers_of_each_sign_per_cm3": {"600 K": 190000000000000.0, "900 K": 2.7e+16}, "fermi_level_above_the_conduction_band_bottom_eV": {"300 K": [-0.09, -0.02, 0.06, 0.19], "600 K": [-0.25, -0.12, 0.0, 0.18], "900 K": [-0.43, -0.25, -0.07, 0.16]}, "conductivity_mass_in_electron_masses": {"300 K": [0.55, 0.55, 0.59, 0.88], "600 K": [0.69, 0.7, 0.73, 0.93], "900 K": [0.83, 0.83, 0.85, 1.0]}, "seebeck_mass_in_electron_masses": {"300 K": [1.1, 1.2, 1.4, 2.0], "600 K": [1.6, 1.6, 1.7, 1.9], "900 K": [1.7, 1.7, 1.7, 1.8]}, "highest_power_factor_over_relaxation_time_1e10_W_per_m_K2_s": {"300 K": 15, "600 K": 36, "900 K": 53}, "doping_at_that_power_factor_per_cm3": {"300 K": 4e+20, "600 K": 5e+20, "900 K": 7e+20}, "seebeck_coefficient_at_that_power_factor_microvolt_per_K": {"300 K": -100, "600 K": -146, "900 K": -165}, "gap_of_these_bands_eV": 1.31}, "structure": {"cell": {"a": 7.897, "b": 3.77, "c": 10.273, "beta": 97.35}, "sites": [["Tl", "2e", 0.0628, 0.25, 0.1609], ["Tl", "2e", 0.7508, 0.25, 0.5032], ["Zr", "2e", 0.4118, 0.25, 0.8353], ["S", "2e", 0.1358, 0.25, 0.6916], ["S", "2e", 0.456, 0.25, 0.2873], ["S", "2e", 0.6896, 0.25, 0.0154]], "relaxed_in": "r²SCAN+rVV10", "starting_structure": "a measured one from the Crystallography Open Database"}, "ground_state": {"method": "r²SCAN+rVV10", "program": "dft", "energy_above_hull_meV_per_atom": 0, "magnetic_order": "none"}, "notes_on_the_results": {"notes": ["The bands are r²SCAN's, corrected by a fit to HSE06's own levels at 38 k-points. Near the edges the fit misses a point that is left out of it by about 2 meV, on average.", "The bands have a gap of 1.31 eV, against a gap of 1.03 eV in r²SCAN with spin–orbit coupling.", "Within 0.3 eV of their bottom, the conduction bands have minima at the zone-boundary point k = (0.5, 0.5, −0.5) (one valley, shared by 2 bands), at the zone-boundary point k = (0.5, 0, −0.5) (one valley, 0.09 eV higher) and at the zone-boundary point k = (0, 0, 0.5) (one valley, 0.27 eV higher). Here k is in the reciprocal axes of the conventional cell. Valleys with a barrier of under 15 meV between them count as one. Where two bands cross, the interpolation can make the crossing look like a valley.", "The sums count the calculated bands' states within 1.2 eV of the band edges, with BoltzTraP2's limit on the Fermi function's argument (fd._FD_XMAX) set to 60. For the second set, our script finds the mean squared velocity at each energy in bins of 0.005 meV, on up to eight randomly shifted k-meshes.", "BoltzTraP2 interpolated the bands from 996 k-points that symmetry leaves distinct, and misses further points near the edges by about 1 meV. The crystal's lattice planes lie up to 10.2 Å apart, so each k-point near a band edge was put on a line of 12 across the zone, at right angles to those planes. As a check, the sums were repeated with lines of half as many, and with a Fourier series that is smoother from one line to the next, each time with other random shifts. That changes the given tables of Seebeck coefficients and conductivities by 2% or less, with a coefficient's size taken as at least 86 μV/K and at most 500.", "At 900 K and light doping, the undoped crystal's own electrons and holes shrink the second set's values. Those values then hang on the gap.", "The undoped values hang on the gap, and the coefficient above all on the assumption that electrons and holes have the same relaxation time. At 600 and 900 K they hold only for a perfect crystal, since a real one's defects can outnumber so few carriers. At 300 K so few carriers cross the gap that they aren't given."]}, "run_times": {"this_property": ["r²SCAN single point, 2 runs (12 atoms): 7 s (30 k-points) and 14 s (120 k-points) on 4 vCPUs (AMD EPYC).", "r²SCAN single point with band energies (12 atoms, 30 k-points, bands at 87 k-points): 9 s on 16 vCPUs (AMD EPYC).", "r²SCAN single point with band energies (12 atoms, 30 k-points, bands at 33 k-points): 13 s on 4 vCPUs (AMD EPYC).", "r²SCAN+SOC single point with band energies, 10 runs (12 atoms, 30 k-points): from 8 s (bands at 5 k-points) to 38 s (bands at 112 k-points) on 16 vCPUs (AMD EPYC), summing to 3.6 min.", "Gaussian-process model of a hybrid's correction to the bands, 3 runs: 2 s each on 4 vCPUs (AMD EPYC), summing to 6 s.", "HSE06+SOC single point with band energies, 2 runs (12 atoms, 18 k-points, light settings): 69 s (bands at 12 k-points) and 2.2 min (bands at 18 k-points) on 16 vCPUs (AMD EPYC).", "r²SCAN+SOC single point with band energies, 5 runs (12 atoms, 30 k-points): from 83 s (bands at 112 k-points) to 6.2 min (bands at 113 k-points) on 16 vCPUs (Intel Xeon), summing to 17 min.", "BoltzTraP2, band interpolation and Boltzmann transport, 3 runs (12 atoms, 9 bands): from 19 s to 49 s (both of those: 996 irreducible k-points) on 4 vCPUs (AMD EPYC), summing to 99 s.", "BoltzTraP2, band interpolation and search for valleys (12 atoms, 9 bands, 439 irreducible k-points): 13 s on 4 vCPUs (AMD EPYC).", "Together these used 6.7 vCPU-hours."]}}